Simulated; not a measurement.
{"formula": "Y4CoSe3", "space_group": "P2/c", "property": "altermagnetism and spin splitting", "method": {"name": "r²SCAN", "program": "dft", "known_error": "Its classing of a given order agreed with a second analysis for all 137 antiferromagnets in our tests, so it is as sure as the calculated order and structure."}, "notes": ["The remaining notes are on the crystal's structure and ground state.", "r²SCAN can choose the wrong magnetic order, or give one to a crystal that really has none."], "caution": "The crystal's structure or ground state is in some doubt; see the notes after the results.", "values": {"is_altermagnet": false, "largest_spin_moment_within_a_sphere_μB": 0.91}, "structure": {"cell": {"a": 7.192, "b": 8.21, "c": 6.949, "beta": 109.28}, "sites": [["Y", "4g", 0.2221, 0.1142, 0.0023], ["Y", "4g", 0.2311, 0.346, 0.4769], ["Co", "2e", 0, 0.1196, 0.25], ["Se", "2e", 0, 0.6151, 0.25], ["Se", "2f", 0.5, 0.3849, 0.25], ["Se", "2f", 0.5, 0.875, 0.25]], "relaxed_in": "r²SCAN", "starting_structure": "a calculated one from the Alexandria database"}, "ground_state": {"method": "r²SCAN", "program": "dft", "energy_above_hull_meV_per_atom": 30, "magnetic_order": "antiferromagnetic"}, "notes_on_the_results": {"notes": ["In the calculated order, spins are opposed in all of the Co–Co pairs at 3.99 Å. The real crystal's pattern can be another.", "It isn't an altermagnet, since a translation takes one spin's atoms to the other's, which makes the two spins' bands the same at every k-point. None of the orders that were searched is one.", "The remaining notes are on the crystal's structure and ground state.", "Calculated moments can open a gap as narrow as this crystal's in one that is really a metal, as r²SCAN's do in TaSe₂, though a real gap may also be wider."]}}